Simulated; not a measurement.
{"formula": "Pd3GeSe", "space_group": "Pmc2_1", "property": "electric field gradients and quadrupole couplings", "method": {"name": "r²SCAN", "program": "dft", "known_error": "In our tests on 74 crystals, 83 quadrupole couplings of various elements lay typically 10% from the measured ones, and within 25% four times in five, though small ones can be far off."}, "notes": ["The gradients are for atoms at rest. Vzz is the tensor's principal value of largest size. A coupling is the size of eQVzz/h, for the isotope's tabulated quadrupole moment Q (Stone, IAEA, INDC(NDS)-0833, 2021). A site's number counts its element's sites in the structure's order."], "caution": "Some of these results are doubtful; see the notes after them.", "structure": {"cell": {"a": 3.953, "b": 7.393, "c": 6.238}, "sites": [["Pd", "2a", 0, 0.0814, 0], ["Pd", "2a", 0, 0.3016, 0.3843], ["Pd", "2b", 0.5, 0.1761, 0.6672], ["Ge", "2b", 0.5, 0.1428, 0.2537], ["Se", "2a", 0, 0.3701, 0.7786]], "relaxed_in": "r²SCAN", "starting_structure": "a calculated one from the Alexandria database"}, "values": {"sites": {"Pd1": {"Vzz_1e21_V_per_m2": null}, "Pd2": {"Vzz_1e21_V_per_m2": null}, "Pd3": {"Vzz_1e21_V_per_m2": null}, "Ge": {"Vzz_1e21_V_per_m2": 11.3, "asymmetry": 0.13, "Vzz_axis": "at 61° to its shortest bond (to Pd)", "isotope": "73Ge", "quadrupole_coupling_size_MHz": 53.3, "highest_NQR_line_MHz": 8.88}, "Se": {"Vzz_1e21_V_per_m2": -8.61, "asymmetry": 0.83}}}, "ground_state": {"method": "r²SCAN", "program": "dft", "energy_above_hull_meV_per_atom": 120, "magnetic_order": "none"}, "notes_on_the_results": {"notes": ["In 10²¹ V/m², Vzz comes out as −4.04 (asymmetry 0.84) at Pd1, −5.57 (asymmetry 0.69) at Pd2 and −6.5 (asymmetry 0.55) at Pd3. That isn't given as a value, since it's what is left of large parts that cancel, on which our codes have disagreed.", "Among the atoms of Ge, Vzz lies along 2 different directions.", "By Löwdin's projections, Ge's p orbital along the axis of Vzz holds 0.78 electrons, and the two across it 0.93 each on average. These counts move charge from anions to cations, so they compare only between sites with like neighbours, and to about 0.03 electron. In our tests an imbalance of under 0.2 electron followed the gradient poorly.", "At Se, a coarser mesh of k-points may change the gradient by up to a quarter, or by 0.04 × 10²¹ V/m² where it is small.", "Where the asymmetry is near 1, Vzz's sign and axis say little."]}, "run_times": {"this_property": ["r²SCAN single point with electric field gradients, 2 runs (10 atoms): 27 s (1,008 k-points) and 69 s (2,160 k-points) on 16 vCPUs (Intel Xeon).", "r²SCAN single point (10 atoms, 480 k-points): 1.9 min on 4 vCPUs (Intel Xeon).", "Together these used 33 vCPU-minutes."]}}